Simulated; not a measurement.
{"formula": "C9H9F3N2O3S", "space_group": "P2_1", "property": "relaxed structure and formation energy", "method": {"name": "r²SCAN+rVV10", "program": "dft", "known_error": "On molecular and organic crystals with hydrogen in our tests, none with a Hubbard U, it put 14 formation energies 0.1 eV per atom below their measured enthalpies, and made volumes 5% too small, on average. Its competing phases and elements may have used any of our builds. Put on one zero, their energies agreed within 0.13 meV per atom in nine of ten, but about one magnetic run in fifty ended in another state."}, "notes": ["The hull is built from a list of measured and predicted phases of these elements, in the same method. Most of those were relaxed by a learned potential and then loosely by DFT, which in a few left the potential's cell as it was.", "The formation energy leaves out zero-point energy, which matters with so much hydrogen, and in our tests those of compounds rich in N–H bonds lay 0.06 to 0.19 eV per atom below their measured enthalpies.", "The cohesive energy is relative to free atoms, and not to free molecules.", "An organic compound can lie far above the hull and still keep, since its bonds change only over high barriers.", "The groups are judged by their atoms' distances, and leave out bonds to metals.", "A label such as C1 counts that element's sites, in the structure's order.", "The formation energy is relative to graphite, H₂ molecules, O₂ molecules, N₂ molecules, orthorhombic S₈ and F₂ molecules.", "Our list of phases has no other structure of this formula, so none was compared.", "In a crystal of molecules, the gap in r²SCAN+rVV10 was typically 35 to 45% narrower than by G₀W₀ in our tests."], "values": {"formation_energy_eV_per_atom": -0.527, "energy_above_hull_meV_per_atom": 269, "cohesive_energy_eV_per_atom": 4.76, "band_gap_eV": 3.61, "gap_is_direct": false, "least_direct_gap_eV": 3.62, "density_g_per_cm3": 1.79, "volume_Å3_per_atom": 9.69, "magnetic_order": "none", "covalent_groups_of_non_metals_per_formula_unit": {"C9H9F3N2O3S": 1}, "dimensions_of_bonding": 0, "is_polar": true, "nearest_neighbours_Å": {"H–O": 0.98, "H–N": 1.04, "C–H": 1.08, "C–O": 1.22, "C–F": 1.33, "C–N": 1.37, "C–S": 1.8}, "neighbours": {"C1": "2 H at 1.09 Å (110° apart), 1 C at 1.53 Å and 1 S at 1.85 Å (C–C–S 108°)", "C2": "1 H at 1.10 Å and 3 C (1 at 1.51 and 2 at 1.53 Å)", "C3": "2 H at 1.09 Å (108° apart), 1 O at 1.42 Å and 1 C at 1.53 Å (O–C–C 113°)", "C4": "1 H at 1.09 Å, 1 N at 1.46 Å, 1 C at 1.54 Å (N–C–C 111°) and 1 S at 1.80 Å", "C5": "2 F at 1.36 and 1.38 Å (106° apart) and 2 C at 1.51 and 1.54 Å", "C6": "1 H at 1.08 Å, 1 C at 1.34 Å and 1 N at 1.37 Å (C–C–N 121°)", "C7": "1 O at 1.24 Å, 1 N at 1.37 Å and 1 C at 1.44 Å", "C8": "1 F at 1.33 Å and 2 C at 1.34 and 1.44 Å", "C9": "1 O at 1.22 Å and 2 N at 1.37 and 1.40 Å", "H1, H3, H4, H5, H7, H8 and H9": "1 C at 1.08 to 1.10 Å", "H2": "1 O at 0.98 Å, facing 1 O at 1.69 Å (O–H···O 177°)", "H6": "1 N at 1.04 Å, facing 1 O at 1.69 Å (N–H···O 174°)", "O1": "1 H at 0.98 Å and 1 C at 1.42 Å", "O2 and O3": "1 C at 1.22 to 1.24 Å", "N1": "1 H at 1.04 Å and 2 C at 1.37 Å (C–N–C 128°)", "N2": "3 C (1 at 1.37, 1 at 1.40 and 1 at 1.46 Å)", "S": "2 C at 1.80 and 1.85 Å (95° apart)", "F1, F2 and F3": "1 C at 1.33 to 1.38 Å"}, "lowest_mixture_of_other_formulas": [{"formula": "NH4HF2", "space_group": "Pmna", "share_of_atoms": 0.444, "formation_energy_eV_per_atom": -1.183, "structure_is_from": "the Materials Project"}, {"formula": "C", "share_of_atoms": 0.278}, {"formula": "CO2", "space_group": "Pa-3", "share_of_atoms": 0.111, "formation_energy_eV_per_atom": -1.384, "structure_is_from": "the Materials Project"}, {"formula": "NH4HCO3", "space_group": "Pccn", "share_of_atoms": 0.093, "formation_energy_eV_per_atom": -0.965, "structure_is_from": "the Materials Project"}, {"formula": "C3H3O3N3", "space_group": "C2/c", "share_of_atoms": 0.037, "formation_energy_eV_per_atom": -0.711, "structure_is_from": "the Materials Project"}, {"formula": "S", "share_of_atoms": 0.037}], "energy_above_that_mixture_meV_per_atom": 269}, "structure": {"cell": {"a": 6.76, "b": 9.688, "c": 8.101, "beta": 99.53}, "sites": [["C", "2a", 0.0391, 0, 0.1071], ["C", "2a", 0.1698, 0.4901, 0.8457], ["C", "2a", 0.1687, 0.4786, 0.6569], ["C", "2a", 0.2464, 0.6274, 0.1085], ["C", "2a", 0.2889, 0.6109, 0.9289], ["C", "2a", 0.3147, 0.4003, 0.2478], ["C", "2a", 0.3695, 0.8587, 0.5672], ["C", "2a", 0.438, 0.3146, 0.3471], ["C", "2a", 0.4425, 0.085, 0.7028], ["H", "2a", 0.0982, 0.8984, 0.0853], ["H", "2a", 0.1198, 0.6545, 0.5321], ["H", "2a", 0.1425, 0.0536, 0.203], ["H", "2a", 0.1154, 0.3757, 0.6173], ["H", "2a", 0.1669, 0.3686, 0.1866], ["H", "2a", 0.1848, 0.0293, 0.5455], ["H", "2a", 0.2462, 0.3973, 0.9015], ["H", "2a", 0.2878, 0.7306, 0.1548], ["H", "2a", 0.3225, 0.4885, 0.6324], ["O", "2a", 0.0409, 0.5765, 0.5625], ["O", "2a", 0.2516, 0.787, 0.47], ["O", "2a", 0.3899, 0.2026, 0.7258], ["N", "2a", 0.324, 0.9923, 0.6028], ["N", "2a", 0.3709, 0.5332, 0.2231], ["S", "2a", 0.0199, 0.102, 0.9124], ["F", "2a", 0.2347, 0.7329, 0.8466], ["F", "2a", 0.3855, 0.1837, 0.3679], ["F", "2a", 0.4891, 0.5951, 0.9269]], "relaxed_in": "r²SCAN+rVV10", "before_relaxation": {"source": "a measured one from the Crystallography Open Database", "space_group": "P2_1", "cell": {"a": 6.918, "b": 9.831, "c": 8.267, "beta": 100.81}, "sites": [["C", "2a", 0.034, 0, 0.1184], ["C", "2a", 0.1689, 0.4825, 0.8401], ["C", "2a", 0.17, 0.468, 0.6557], ["C", "2a", 0.2536, 0.6171, 0.0988], ["C", "2a", 0.2914, 0.5985, 0.9234], ["C", "2a", 0.3193, 0.3953, 0.2445], ["C", "2a", 0.3693, 0.8563, 0.5698], ["C", "2a", 0.4393, 0.3138, 0.3456], ["C", "2a", 0.4401, 0.0762, 0.7123], ["H", "2a", 0.0939, 0.9118, 0.1093], ["H", "2a", 0.106, 0.6335, 0.54], ["H", "2a", 0.1178, 0.0511, 0.2046], ["H", "2a", 0.1265, 0.3771, 0.6207], ["H", "2a", 0.1961, 0.3641, 0.1931], ["H", "2a", 0.211, 0.0185, 0.561], ["H", "2a", 0.2242, 0.3984, 0.8933], ["H", "2a", 0.2845, 0.7112, 0.1331], ["H", "2a", 0.3038, 0.4786, 0.6379], ["O", "2a", 0.0482, 0.5638, 0.5574], ["O", "2a", 0.2547, 0.7859, 0.473], ["O", "2a", 0.3856, 0.189, 0.7365], ["N", "2a", 0.3243, 0.986, 0.6081], ["N", "2a", 0.377, 0.5256, 0.2155], ["S", "2a", 0.0072, 0.0915, 0.9221], ["F", "2a", 0.2421, 0.7195, 0.8433], ["F", "2a", 0.3861, 0.1858, 0.3726], ["F", "2a", 0.4852, 0.58, 0.9228]]}}, "measured": ["Measured at an unlisted temperature: a = 6.918 Å, b = 9.831 Å, c = 8.267 Å and β = 100.81° (Zheng et al., Chemical communications (Cambridge, England), 2009; COD 7104241). The relaxed volume is 5.3% smaller. In the measured cell, the relaxed fractional coordinates put every atom but H within 0.14 Å of its measured place, and every H within 0.30 Å. A measured place of H is often rough, above all where it was found with X-rays, which hardly see H and put it too near the atom that it is bonded to."], "notes_on_the_results": {"notes": ["DFT reaches this structure both by itself and after a learned potential has taken the relaxation's first steps. No distortion of lower symmetry was looked for, except any that an order of spins or orbitals brings, so the crystal may be unstable against one.", "Its volume ends 5% smaller than in the measured structure from which it began. The calculation leaves out thermal and zero-point expansion.", "The strongest bonds, judged by their lengths, form separate C₉H₉O₃N₂SF₃ groups, and the shortest contact between those is H–O at 1.69 Å. Between atoms other than H it is O–O at 2.66 Å.", "No moments survive from a start with parallel spins.", "The band gap is indirect, from a point near k = (0.39, 0, 0.39) to the zone-boundary point k = (0.5, 0, 0). The least direct gap lies at the zone-boundary point k = (0.5, 0, 0). Here k is in the reciprocal axes of the conventional cell."]}, "run_times": {"relaxation_and_ground_state": ["The learned potential PET-MAD, first guess at the structure, which DFT may not use (54 atoms): 36 s on 4 vCPUs (Intel Xeon).", "r²SCAN+rVV10 single point, 2 runs (54 atoms, 20 k-points, spin-polarised): 16 to 18 s each on 16 vCPUs (AMD EPYC).", "r²SCAN+rVV10 relaxation, 3 runs (54 atoms): from 16 s (12 k-points, 10 steps) to 47 s (20 k-points, 16 steps) on 16 vCPUs (AMD EPYC), summing to 95 s.", "r²SCAN+rVV10 single point with band energies, 3 runs (54 atoms, 20 k-points): from 12 s (bands at 10 k-points) to 32 s (bands at 70 k-points) on 16 vCPUs (AMD EPYC), summing to 63 s.", "Together these used 54 vCPU-minutes."]}}